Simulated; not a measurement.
{"formula": "Cd(NO3)(OH)·H2O", "space_group": "Pbca", "property": "electric field gradients and quadrupole couplings", "method": {"name": "r²SCAN+rVV10", "program": "dft", "known_error": "In our tests on 74 crystals, 83 quadrupole couplings of various elements lay typically 10% from the measured ones, and within 25% four times in five, though small ones can be far off."}, "notes": ["The gradients are for atoms at rest. Vzz is the tensor's principal value of largest size. A coupling is the size of eQVzz/h, for the isotope's tabulated quadrupole moment Q (Stone, IAEA, INDC(NDS)-0833, 2021). A site's number counts its element's sites in the structure's order.", "Our tests had no ²H, and no ¹⁴N in a molecule. Where water or a CH₃, NH₃ or NH₄ group turns, a measured coupling is an average, and can be far smaller.", "The remaining notes are on the crystal's structure and ground state.", "The gap in r²SCAN+rVV10 is typically 20 to 30% too narrow, by our tests."], "caution": "Some of these results are doubtful; see the notes after them.", "values": {"sites": {"Cd": {"Vzz_1e21_V_per_m2": -15.7, "asymmetry": 0.49}, "N": {"Vzz_1e21_V_per_m2": 0.47, "asymmetry": 0.28, "Vzz_axis": "at 74° to its shortest bond (to O)", "isotope": "14N", "quadrupole_coupling_size_MHz": 0.231, "highest_NQR_line_MHz": 0.19}, "H1": {"Vzz_1e21_V_per_m2": 4.14, "asymmetry": 0.02, "isotope": "2H", "quadrupole_coupling_size_MHz": 0.286, "highest_NQR_line_MHz": 0.216}, "H2": {"Vzz_1e21_V_per_m2": 2.01, "asymmetry": 0.18, "isotope": "2H", "quadrupole_coupling_size_MHz": 0.139, "highest_NQR_line_MHz": 0.11}, "H3": {"Vzz_1e21_V_per_m2": 3.7, "asymmetry": 0.09, "isotope": "2H", "quadrupole_coupling_size_MHz": 0.256, "highest_NQR_line_MHz": 0.197}, "O1": {"Vzz_1e21_V_per_m2": 9.55, "asymmetry": 0.26, "isotope": "17O", "quadrupole_coupling_size_MHz": 5.91, "highest_NQR_line_MHz": 1.75}, "O2": {"Vzz_1e21_V_per_m2": -10.9, "asymmetry": 0.88, "isotope": "17O", "quadrupole_coupling_size_MHz": 6.72, "highest_NQR_line_MHz": 1.81}, "O3": {"Vzz_1e21_V_per_m2": 21.4, "asymmetry": 0.68, "isotope": "17O", "quadrupole_coupling_size_MHz": 13.2, "highest_NQR_line_MHz": 3.69}, "O4": {"Vzz_1e21_V_per_m2": -21.0, "asymmetry": 0.96, "isotope": "17O", "quadrupole_coupling_size_MHz": 13.0, "highest_NQR_line_MHz": 3.46}, "O5": {"Vzz_1e21_V_per_m2": 21.9, "asymmetry": 0.54, "isotope": "17O", "quadrupole_coupling_size_MHz": 13.6, "highest_NQR_line_MHz": 3.87}}}, "structure": {"cell": {"a": 6.786, "b": 13.317, "c": 8.894}, "sites": [["Cd", "8c", 0.2198, 0.2247, 0.0149], ["N", "8c", 0.176, 0.0839, 0.2627], ["H", "8c", -0.0205, 0.6068, 0.9429], ["H", "8c", 0.0313, 0.6633, 0.7379], ["H", "8c", 0.0714, 0.5845, 0.6077], ["O", "8c", 0.0116, 0.6737, 0.9084], ["O", "8c", 0.0433, 0.6555, 0.6237], ["O", "8c", 0.1443, 0.0545, 0.1304], ["O", "8c", 0.1388, 0.0315, 0.3726], ["O", "8c", 0.2497, 0.1715, 0.2783]], "relaxed_in": "r²SCAN+rVV10", "starting_structure": "a calculated one from the Materials Project"}, "ground_state": {"method": "r²SCAN+rVV10", "program": "dft", "energy_above_hull_meV_per_atom": 0, "magnetic_order": "none"}, "notes_on_the_results": {"notes": ["By Löwdin's projections, N's p orbital along the axis of Vzz holds 0.98 electrons, and the two across it 1.07 each on average. These counts move charge from anions to cations, so they compare only between sites with like neighbours, and to about 0.03 electron. In our tests an imbalance of under 0.2 electron followed the gradient poorly.", "Where the asymmetry is near 1, Vzz's sign and axis say little.", "The remaining notes are on the crystal's structure and ground state.", "The crystal's relaxation moved far from the starting structure."]}, "run_times": {"this_property": ["r²SCAN+rVV10 single point with electric field gradients (80 atoms, 48 k-points): 37 s on 16 vCPUs (AMD EPYC).", "r²SCAN+rVV10 single point (80 atoms, 48 k-points): 54 s on 16 vCPUs (AMD EPYC).", "Together these used 24 vCPU-minutes."]}}